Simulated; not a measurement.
{"formula": "HfZrNiP", "space_group": "P2_1/m", "property": "optical response and colour of a metal", "method": {"name": "r²SCAN", "program": "dft", "known_error": "In our tests on 21 metals, its reflectance near 633 nm missed the measured one by 4 percentage points in the median, but by 19 to 28 in copper, TiN and AuAl₂, and in an earlier test by 38 in VN."}, "notes": ["The spectrum is that of independent particles, without local fields or spin–orbit coupling. The free electrons' damping isn't calculated, but taken as 0.1 eV. The transitions between bands are smeared by 0.1 eV, and their lifetimes, which would smooth peaks and dips, are left out.", "A reflectance is a flat surface's at normal incidence, and the colour is that of its mirror reflection in daylight. They and ε are means over polarisations. The film is free-standing and has that mean ε, and the sunlight is AM1.5G. The sphere is far smaller than the wavelength, and a value for a range is a mean over photon energy.", "The lowest plasmon is taken as the first energy at which ε₁ rises through zero with an ε₂ under 2, or under 5 if that zero is sharp. The strongest peak of energy loss can lie far higher. Over 8 eV ε₁ often grazes zero, so the plasmon can be many eV wide, and another zero could have counted. Its energy hasn't been tested against measurement."], "values": {"unscreened_plasma_energy_of_free_electrons_eV": 3.0, "least_unscreened_plasma_energy_over_polarisations_eV": 1.87, "polarisation_of_plasmon_and_onset": "in the direction in which the crystal conducts best", "lowest_plasmon_eV": 18.85, "interband_onset_eV": null, "reflectance_percent": {"450 nm": 43, "550 nm": 42, "633 nm": 46, "650 nm": 46}, "permittivity_at_633_nm": {"ε1": 3.1, "ε2": 15}, "interband_ε2": {"0.5 eV": 59, "0.75 eV": 49, "1 eV": 33, "1.25 eV": 23, "1.5 eV": 16, "2 eV": 14, "3 eV": 13, "5 eV": 11}, "colour_CIELAB": {"L*": 71, "a*": 4, "b*": 1, "C*": 4}, "sunlight_absorbed_by_an_opaque_piece_percent": 49, "daylight_through_a_10_nm_film_percent": 33, "width_of_hyperbolic_range_eV": 0.0, "absorption_of_a_small_sphere_in_water_um2_per_um3": {"400 to 700 nm": 14, "700 to 1350 nm": 6.6}, "mean_interband_ε2_from_800_to_2500_nm": 35}, "structure": {"cell": {"a": 5.189, "b": 3.606, "c": 7.446, "beta": 109.66}, "sites": [["Hf", "2e", 0.2212, 0.25, 0.4293], ["Zr", "2e", 0.7157, 0.25, 0.9257], ["Ni", "2e", 0.6479, 0.25, 0.2966], ["P", "2e", 0.1426, 0.25, 0.7869]], "relaxed_in": "r²SCAN", "starting_structure": "a calculated one, made by putting other elements into a structure from the Materials Project or the Crystallography Open Database and relaxing it with the learned potential PET-OMat"}, "ground_state": {"method": "r²SCAN", "program": "dft", "energy_above_hull_meV_per_atom": 0, "magnetic_order": "none"}, "notes_on_the_results": {"notes": ["The free electrons' plasma energy is 3.00 eV (4.2 along b, 2.4 at 32° from a and 1.9 at 13° from c). The plasmon is given for light polarised in the direction in which the crystal conducts best. That polarisation's ε₁ first rises through zero at 1.79 eV, but with an ε₂ of 15 that is too damped to count as a plasmon. The lowest zero that is sharp, or has little loss, is the plasmon at 18.85 eV.", "For light polarised in the direction in which the crystal conducts best, the ε₂ of the transitions between bands is already over 1 at 0.3 eV, the lowest energy that is looked at, so no onset is given. A clear window, in which it stays under 1 just above the plasmon, is looked for only where the plasmon lies under 5 eV.", "At 633 nm, depending on the polarisation, the reflectance runs from 44 to 47%, a contrast of 3 points.", "The absorption of a small sphere of it in water has no strong, clear peak between 0.5 and 5 eV, but rises to 38 μm² per μm³ by 5 eV. The sphere's plasmon needs ε₁ near −3.5 and a small ε₂.", "From 5.53 eV to 6.85 eV, ε₁ is negative for one polarisation and positive for another, and that is the widest of several such stretches. But to count as hyperbolic it has to be larger in size than ε₂ in both, and no such range is 0.05 eV wide. Within that stretch it comes nearest at 6.35 eV, where ε is −1.6 + 9.9i along b and 1.5 + 9.4i along a."]}, "run_times": {"this_property": ["r²SCAN single point with independent-particle optics (8 atoms, 420 k-points, 70 empty bands): 51 min on 4 vCPUs (AMD EPYC)."]}}